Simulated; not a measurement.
{"formula": "Ta0.222V0.778Si2", "space_group": "P6_222", "property": "random alloy", "of": {"alloy": "Ta1-xVxSi2", "x": 0.778}, "method": {"name": "r²SCAN on a special quasirandom cell of 54 atoms, at 0 K and without the entropy of mixing", "program": "The DFT code, and icet 4.0 for the arrangement", "known_error": "We have no test on such alloys, and in our tests on six alloys of two metals, the mixing energy missed the measured or fitted one by 17 meV per atom on average, and by 48 in Cu–Au."}, "notes": ["The cell holds only 4 Ta atoms, so it is a rough stand-in for a random alloy.", "The distances are means over each shared site's 10 nearest atoms.", "The formation energy is relative to bcc V, bcc Ta and diamond Si.", "Our list of phases has no other structure of this formula, so none was compared."], "values": {"mixing_energy_meV_per_atom": 17.8, "interaction_parameter_eV_per_shared_site": 0.309, "formation_energy_eV_per_atom": -0.446, "net_spin_moment_μB_per_atom": 0.0, "density_g_per_cm3": 5.81, "volume_Å3_per_atom": 12.97, "volume_above_vegards_law_percent": 0.5, "mean_nearest_neighbour_distances_Å": {"Ta–Si": 2.64, "V–Si": 2.59}}, "structure": {"cell": {"a": 4.594, "c": 6.386}, "sites": [[{"Ta": 0.222, "V": 0.778}, "3c", 0.5, 0, 0], ["Si", "6i", 0.1616, 0.3232, 0]], "relaxed_in": "r²SCAN", "starting_structure": "one between the relaxed TaSi2 and VSi2, both begun in the structure of TaSi2, which is a calculated one from the Materials Project"}, "ground_state": {"method": "r²SCAN", "program": "dft", "energy_above_hull_meV_per_atom": 18}, "notes_on_the_results": {"notes": ["The mixing energy takes the end members on the cell's own k-points, and would be 18.0 meV per atom with them on their usual meshes. In our tests on small cells of metals, the k-points left errors of up to 4 meV per atom in the mixing energy.", "The cell's spins were started in the ferromagnetic order that was found for VSi2. No other start was tried, so a lower state may exist, and a real alloy's spins may be disordered. The mixing energy is taken from each end member's own lowest state, which for TaSi2 has no moments.", "The cell ended with next to no moment.", "The structure is the supercell's average, in TaSi2's symmetry, and the atoms lie up to 0.09 Å from its sites. A learned potential took the relaxation's first steps, and DFT finished it."]}, "run_times": {"this_property": ["r²SCAN single point, 14 runs: from 5 s (9 atoms, 384 k-points, light settings) to 1.8 min (9 atoms, 384 k-points, spin-polarised, light settings) on 4 vCPUs, summing to 9.1 min.", "r²SCAN single point, 7 runs: from 16 s (9 atoms, 840 k-points) to 69 min (54 atoms, 140 k-points, spin-polarised) on 16 vCPUs, summing to 2.0 h.", "r²SCAN relaxation, 2 runs (9 atoms, 384 k-points): 24 s (5 steps) and 44 s (4 steps) on 4 vCPUs (AMD EPYC).", "r²SCAN relaxation (54 atoms, 60 k-points, spin-polarised, 5 steps): 52 min on 16 vCPUs (AMD EPYC).", "r²SCAN single point with band energies (9 atoms, 384 k-points, bands at 152 k-points): 22 s on 4 vCPUs (AMD EPYC).", "r²SCAN single point with band energies (9 atoms, 968 k-points, bands at 182 k-points, spin-polarised): 43 s on 16 vCPUs (AMD EPYC).", "r²SCAN single point with density of states (9 atoms, 180 k-points, 1,440-point k-mesh for the density of states): 8 s on 4 vCPUs (AMD EPYC).", "r²SCAN+SOC single point with density of states (9 atoms, 180 k-points, 1,440-point k-mesh for the density of states): 19 s on 16 vCPUs (AMD EPYC).", "The learned potential PET-OMat, first guess at the structure, which DFT may not use (9 atoms): 9 s on 4 vCPUs (AMD EPYC).", "The learned potential PET-OMat, relaxations of the shaken end members, with the choice of their supercell (54 atoms): 22 s on 4 vCPUs (AMD EPYC).", "icet and the learned potential PET-OMat, search for a special quasirandom structure, and its relaxation to start DFT from (54 atoms): 23 s on 4 vCPUs (AMD EPYC).", "Together these used 47 vCPU-hours.", "Of these, the runs added for a random alloy's supercell used 47 vCPU-hours.", "Its runs, timed or not, include those on its pure end members."]}}